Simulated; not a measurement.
{"formula": "CaMg2SbAs", "space_group": "P3m1", "property": "Seebeck coefficient against doping and temperature", "of": {"carriers": "electrons"}, "method": {"name": "Boltzmann equation at a constant relaxation time, on HSE06's bands with spin–orbit coupling, as our own script fitted them to its levels and r²SCAN's", "program": "The DFT code and BoltzTraP2 26.3.1", "known_error": "In our only tests with gaps over 1 eV in r²SCAN, on three oxides and TiCoSb, whose gaps reach 2.2 eV, it fell short of all 14 measured coefficients, typically by a third."}, "notes": ["BoltzTraP2 interpolated the bands from 431 k-points that symmetry leaves distinct, and misses further points near the edges by about 1 meV.", "Each mass is that of one parabolic band with as many electrons and the same conductivity or Seebeck coefficient.", "The values without an axis are for grains of all orientations side by side.", "While one sign of carrier conducts, the coefficient depends on how the relaxation time changes with energy, and not on its length. The second set of values has scattering in proportion to the density of states, which in doped crystals missed measurements by more, nearly always falling short, and sometimes had the wrong sign.", "The highest power factor is sought among the dopings of 10¹⁷ to 10²¹ per cm³ that give the coefficient the carriers' own sign, and leave the Fermi level within 0.5 eV of the gap.", "Doping only moves the Fermi level in the static crystal's bands, which is crude at 10²¹ per cm³. Phonon drag and polarons are left out, and whether the crystal can be so doped or so heated isn't calculated.", "The remaining notes are on the crystal's structure and ground state.", "The gap in r²SCAN+rVV10 is typically 20 to 30% too narrow, by our tests.", "With spin–orbit coupling a gap in r²SCAN+rVV10 is usually too narrow, so it needn't be nearer the real one than the gap without."], "caution": "Some of these results are doubtful; see the notes after them.", "values": {"net_doping_per_cm3": [1e+18, 1e+19, 1e+20, 1e+21], "seebeck_coefficient_microvolt_per_K": {"300 K": [-532, -336, -156, -39], "600 K": [-624, -427, -234, -75], "900 K": [-674, -476, -280, -104]}, "seebeck_coefficient_with_scattering_by_density_of_states_microvolt_per_K": {"300 K": [-474, -280, -114, -27], "600 K": [-575, -378, -192, -53], "900 K": [-629, -432, -240, -76]}, "seebeck_coefficient_by_axis_microvolt_per_K": {"a": {"300 K": [-532, -336, -156, -37], "600 K": [-622, -424, -232, -72], "900 K": [-670, -473, -277, -102]}, "c": {"300 K": [-532, -337, -166, -59], "600 K": [-654, -456, -267, -98], "900 K": [-708, -511, -315, -122]}}, "conductivity_over_relaxation_time_1e18_per_ohm_m_s": {"300 K": [0.081, 0.81, 7.9, 73], "600 K": [0.078, 0.78, 7.7, 71], "900 K": [0.075, 0.75, 7.4, 69]}, "conductivity_over_relaxation_time_by_axis_1e18_per_ohm_m_s": {"a": {"300 K": [0.11, 1.1, 11, 98], "600 K": [0.11, 1.1, 11, 95], "900 K": [0.1, 1.0, 10, 93]}, "c": {"300 K": [0.015, 0.15, 1.4, 23], "600 K": [0.016, 0.16, 1.7, 23], "900 K": [0.018, 0.18, 1.9, 23]}}, "undoped_seebeck_coefficient_microvolt_per_K": {"900 K": -237}, "undoped_seebeck_coefficient_with_scattering_by_density_of_states_microvolt_per_K": {"900 K": 252}, "undoped_seebeck_coefficient_by_axis_microvolt_per_K": {"a": {"900 K": -324}, "c": {"900 K": 276}}, "undoped_conductivity_over_relaxation_time_1e18_per_ohm_m_s": {"900 K": 0.0022}, "undoped_conductivity_over_relaxation_time_by_axis_1e18_per_ohm_m_s": {"a": {"900 K": 0.0029}, "c": {"900 K": 0.00097}}, "undoped_carriers_of_each_sign_per_cm3": {"900 K": 1.8e+16}, "fermi_level_above_the_conduction_band_bottom_eV": {"300 K": [-0.09, -0.03, 0.05, 0.25], "600 K": [-0.24, -0.12, 0.01, 0.25], "900 K": [-0.42, -0.24, -0.05, 0.23]}, "conductivity_mass_in_electron_masses": {"300 K": [0.35, 0.35, 0.36, 0.39], "600 K": [0.36, 0.36, 0.37, 0.4], "900 K": [0.38, 0.38, 0.38, 0.41]}, "seebeck_mass_in_electron_masses": {"300 K": [1.4, 1.4, 1.4, 1.3], "600 K": [1.4, 1.4, 1.4, 1.3], "900 K": [1.4, 1.4, 1.3, 1.3]}, "highest_power_factor_over_relaxation_time_1e10_W_per_m_K2_s": {"300 K": 20, "600 K": 51, "900 K": 84}, "doping_at_that_power_factor_per_cm3": {"300 K": 1e+20, "600 K": 3e+20, "900 K": 5e+20}, "seebeck_coefficient_at_that_power_factor_microvolt_per_K": {"300 K": -131, "600 K": -144, "900 K": -152}, "gap_of_these_bands_eV": 1.36}, "structure": {"cell": {"a": 4.494, "c": 7.31}, "sites": [["Ca", "1a", 0, 0, 0], ["Mg", "1b", "1/3", "2/3", 0.3447], ["Mg", "1c", "2/3", "1/3", 0.6075], ["Sb", "1b", "1/3", "2/3", 0.7442], ["As", "1c", "2/3", "1/3", 0.2387]], "relaxed_in": "r²SCAN+rVV10", "starting_structure": "a calculated one from the Open Quantum Materials Database"}, "ground_state": {"method": "r²SCAN+rVV10", "program": "dft", "energy_above_hull_meV_per_atom": 24, "magnetic_order": "none"}, "notes_on_the_results": {"notes": ["The bands are r²SCAN's, corrected by a fit to HSE06's own levels at 44 k-points. Near the edges the fit misses a point that is left out of it by about 2 meV, on average.", "The bands have a gap of 1.36 eV, against a gap of 1.19 eV in r²SCAN with spin–orbit coupling.", "Within 0.3 eV of their bottom, the conduction bands have minima at M (3 valleys) and at Γ (one valley, 0.16 eV higher). Valleys with a barrier of under 15 meV between them count as one.", "The undoped values hang on the gap, and the coefficient above all on the assumption that electrons and holes have the same relaxation time. At 900 K the two sets disagree even in its sign, so the bands alone don't settle it. At 900 K they hold only for a perfect crystal, since a real one's defects can outnumber so few carriers. At 300 and 600 K the gap is too wide for the sums to give them."]}, "run_times": {"this_property": ["r²SCAN single point, 2 runs (5 atoms): 7 s (100 k-points) and 9 s (375 k-points) on 4 vCPUs (AMD EPYC).", "r²SCAN single point with band energies, 2 runs (5 atoms, 100 k-points): 7 s (bands at 25 k-points) and 14 s (bands at 69 k-points) on 4 vCPUs (AMD EPYC).", "r²SCAN+SOC single point with band energies, 2 runs (5 atoms, 100 k-points): 16 s (bands at 12 k-points) and 28 s (bands at 44 k-points) on 4 vCPUs (Intel Xeon).", "r²SCAN+SOC single point with band energies, 4 runs (5 atoms, 100 k-points): from 13 s (bands at 61 k-points) to 20 s (bands at 110 k-points) on 16 vCPUs (Intel Xeon), summing to 68 s.", "Gaussian-process model of a hybrid's correction to the bands, 3 runs: 1 to 2 s each on 4 vCPUs (Intel Xeon), summing to 4 s.", "HSE06+SOC single point with band energies, 2 runs (5 atoms, 75 k-points, light settings): 84 s (bands at 14 k-points) and 3.9 min (bands at 18 k-points) on 16 vCPUs (Intel Xeon).", "BoltzTraP2, band interpolation and Boltzmann transport (5 atoms, 10 bands, 431 irreducible k-points): 25 s on 4 vCPUs (Intel Xeon).", "BoltzTraP2, band interpolation and search for valleys (5 atoms, 10 bands, 431 irreducible k-points): 22 s on 4 vCPUs (Intel Xeon).", "Together these used 1.9 vCPU-hours."]}}